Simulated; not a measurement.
{"formula": "K2CuCl3", "space_group": "Pnma", "property": "effective masses", "method": {"name": "r²SCAN+rVV10 without spin–orbit coupling or phonons, as the bare bands' conductivity masses, averaged over each edge's carriers at 300 K", "program": "The DFT code and BoltzTraP2 26.3.1", "known_error": "We have no test on bands as narrow as its holes', whose masses depend strongly on the functional, and whose real carriers often hop as small polarons, while in our tests the electrons' masses of 12 semiconductors were 8% off HSE06's."}, "notes": ["A carrier's mass is the harmonic mean over directions.", "The distance to the next band is the least at one k-point, among the states within 0.1 eV of the edge.", "Values are capped at 50 mₑ. A heavier mass is only rough, and the interpolation's noise can make it far too light.", "The remaining notes are on the crystal's structure and ground state.", "r²SCAN+rVV10 puts Cu's and Ag's filled d levels too high, so such a compound's gap is typically 1 to 2 eV too narrow, and can close."], "values": {"electron_mass_mₑ": 0.44, "electron_masses_by_direction_mₑ": {"along b": 0.35, "along c": 0.5, "along a": 0.52}, "electron_density_of_states_mass_mₑ": 0.44, "effective_density_of_conduction_states_at_300_K_per_cm3": 7.3e+18, "conduction_bottom_at": "Γ", "distance_to_the_next_conduction_band_eV": 0.68, "hole_mass_mₑ": 5.4, "hole_masses_by_direction_mₑ": {"along b": 1.9, "along c": 46, "along a": "over 50"}, "hole_density_of_states_mass_mₑ": 15, "effective_density_of_valence_states_at_300_K_per_cm3": 1.4e+21, "valence_top_at": "Γ", "distance_to_the_next_valence_band_eV": 0.0}, "structure": {"cell": {"a": 11.866, "b": 4.058, "c": 12.431}, "sites": [["K", "4c", 0.0133, 0.25, 0.1746], ["K", "4c", 0.174, 0.25, 0.5189], ["Cu", "4c", 0.2546, 0.25, 0.8014], ["Cl", "4c", 0.1346, 0.25, 0.9484], ["Cl", "4c", 0.2769, 0.25, 0.2107], ["Cl", "4c", 0.4405, 0.25, 0.8604]], "relaxed_in": "r²SCAN+rVV10", "starting_structure": "a calculated one from the Materials Project"}, "ground_state": {"method": "r²SCAN+rVV10", "program": "dft", "energy_above_hull_meV_per_atom": 0, "magnetic_order": "none"}, "notes_on_the_results": {"notes": ["Holes, whose edge lies at Γ: 1.92 mₑ along b, 45.9 along c and 59 along a, with a harmonic mean of 5.36. Their density-of-states mass, with all bands and valleys, is 14.8 mₑ. At the edge's own wavevector, the next band lies 0.01 eV lower. Among the states within 0.1 eV of the edge, that vertical distance falls to zero."]}, "run_times": {"this_property": ["r²SCAN+rVV10 single point with band energies, 6 runs (24 atoms, 20 k-points): from 13 s (bands at 24 k-points) to 50 s (bands at 320 k-points) on 16 vCPUs (AMD EPYC), summing to 2.7 min.", "r²SCAN+rVV10 single point with band energies (24 atoms, 20 k-points, bands at 1 k-point): 19 s on 4 vCPUs (AMD EPYC).", "BoltzTraP2, band interpolation and Boltzmann transport (24 atoms, 14 bands, 208 irreducible k-points): 8 s on 4 vCPUs (AMD EPYC).", "Together these used 46 vCPU-minutes."]}}